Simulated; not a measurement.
{"material": "amorphous SiO₂/largely crystalline HfO₂ with an oxide layer of 50% Al and 50% Dy", "family": "dipole layers between amorphous silica and largely crystalline hafnia", "design": {"dopant": "Al", "codopant": "Dy", "share": 50}, "added_cations_1e14_per_cm2": {"Al": 3.63, "Dy": 3.63}, "method": "Learned potentials made this structure. NEP89 quenched the two films, and PET-MAD relaxed them, and then, with every mass set to 25 u, melted the middle of the stack at 5000 K, held it at 3200 K for 4.5 ps, cooled it to 1400 K in 9 ps and then to 100 K, and relaxed it. r²SCAN in our DFT code at 500 eV (PAW, Γ point, dipole correction) then relaxed it for up to 12 steps, towards 0.12 eV/Å. Atoms tagged 0 stayed where the potentials put them, and those tagged 2 moved as one body. The undoped stacks' and crystalline oxides' values were calculated beforehand in our DFT code, with the same PAW files. A threshold shift is the vacuum step of a blank, which is the same stack with a layer of HfO₂, less this stack's. The learned potential is poor for open 4f shells, so it melted Y in place of Dy, and only the DFT relaxation tells the two apart. There Dy is trivalent, with its 4f electrons held in the core, so their levels are left out of the gap.", "check_against_measurements": "This method missed its check: for six elements, differences between mean shifts were 0.32 V off, where 0.25 was allowed and predicting no change gives 0.44. That supports a large change's direction, and not its size. The other quantities are unchecked. Measured with Al alone, in other stacks: +40 mV for each 10¹⁴/cm² (Suarez-Segovia et al., IEEE Electron Device Letters), and +0.12 V for 0.56 nm of its oxide (Zheng et al., IEEE Transactions on Electron Devices, 2022). Measured with Dy alone, in other stacks: about −0.25 V from a 1 nm cap, of which an unknown share reached the interface (Van Elshocht et al., Journal of Vacuum Science and Technology B 27, 209, 2009).", "limits": "There is no silicon channel, gate metal or fixed charge, and the layer was put at the interface by hand. The potentials have no explicit long-range electrostatics. PET-MAD's energies favour large dipoles more than r²SCAN's do, so it probably exaggerates differences between layers. The slab's free faces can set its gap. The melt's height is fixed by an assumed volume for each oxide, which the added thickness mostly repeats.", "note": "This is one small glass. Its step scatters from glass to glass by 0.6 to 1.2 V, depending on the layer, so only the mean of many is a prediction. A state's shares are as our DFT code divides it among the atoms, and another division would give other shares.", "caution": "Some of these results are doubtful; see the notes after them.", "zero_of_the_shifts": "The blank only adds HfO₂ to HfO₂, which should shift nothing, yet its vacuum step lies 0.26 ± 0.05 V from that of the stack with no layer, for an unknown cause. So the zero of these shifts is unsure by about that much, and those from the blank were mostly more negative than the measured ones. This layer's mean shift is negative from the blank and positive from the stack with no layer, so the calculation doesn't show which way it moves a threshold.", "threshold_shift_of_all_cells_V": {"mean": -0.203, "standard_error": 0.077, "cells": 127, "mean_from_the_stack_with_no_layer": 0.067}, "r2SCAN": {"vacuum_step_hafnia_less_silica_eV": -1.886, "slab_gap_eV": 3.438, "highest_filled_state_shares": {"Si": 0.04, "O": 0.95, "Hf": 0.0, "Dy": 0.01, "Al": 0.0}, "lowest_empty_state_shares": {"Si": 0.0, "O": 0.39, "Hf": 0.61, "Dy": 0.0, "Al": 0.0}, "threshold_shift_V": 0.107, "largest_force_left_eV_per_angstrom": 0.109, "dopants": {"Al": {"effective_coordination_number": 3.94, "oxygen_bond_angstrom": 1.788, "share_of_its_oxygens_on_Si": 0.21, "share_of_its_oxygens_on_Hf": 0.79}, "Dy": {"effective_coordination_number": 4.99, "oxygen_bond_angstrom": 2.252, "share_of_its_oxygens_on_Si": 0.35, "share_of_its_oxygens_on_Hf": 0.6}}, "Si_O_Si_bridges": 44, "oxygens_on_one_Si": 8, "O_O_bonds": 0}, "structure_from_the_learned_potentials": {"cell_angstrom": [10.5, 10.5, 29.0], "elements": "Si O O Si O O O O O O O O O O Si O O O O Si O Si O Si O O O Si O O Si O Si Si O O O O O Si O O Si Si Si Si Si O O O O O O Si Si O O O Si Si Si Si O O O O O O Si Si O O O O O Hf O O Hf Hf O O O Hf Hf O Hf O Hf O O Hf O O O O O O O O O O Hf Hf O Hf O Hf Hf Hf O O Hf O O O O O O O O Hf O O O O O O Hf O O Hf O Hf Hf O Hf O Hf Hf Hf O O O O O O O O Dy Dy Al O O O Al Dy O O Al Al Dy O O", "tags": "01100000110010110111111101010010011001101110101111100110110000110000011012222112121222122211122222122121112111112111221112112121122211112221212211111111111111111111", "positions_angstrom": [[5.218, 5.362, 8.166], [1.039, 6.46, 12.247], [8.219, 3.89, 9.46], [4.324, 3.213, 6.277], [1.137, 1.319, 6.093], [6.629, 0.207, 6.295], [0.399, 10.289, 8.247], [4.559, 6.758, 7.607], [3.134, 4.115, 10.069], [1.852, 0.778, 12.682], [2.836, 3.386, 5.635], [2.194, 7.564, 6.823], [0.782, 8.136, 10.171], [7.838, 1.337, 8.412], [1.816, 3.323, 9.529], [9.582, 6.096, 10.294], [4.456, 1.588, 6.406], [9.046, 9.326, 9.971], [7.882, 5.452, 14.487], [1.579, 0.36, 14.283], [5.277, 5.547, 9.744], [4.435, 9.734, 9.615], [3.465, 0.093, 10.565], [5.738, 2.613, 11.979], [0.028, 6.51, 5.674], [9.334, 0.011, 12.449], [10.154, 7.907, 7.828], [10.487, 7.111, 11.203], [5.563, 3.87, 5.401], [4.366, 4.037, 7.7], [3.596, 8.579, 14.266], [4.326, 9.26, 6.454], [7.028, 4.199, 6.103], [9.537, 4.825, 9.292], [9.429, 7.905, 12.116], [3.38, 8.829, 8.819], [7.637, 2.713, 6.311], [5.275, 8.702, 10.55], [4.227, 1.967, 12.06], [1.472, 2.885, 6.371], [3.503, 6.053, 11.739], [7.164, 9.204, 12.082], [5.773, 8.391, 12.092], [0.607, 7.782, 6.505], [2.418, 5.99, 12.951], [0.201, 0.11, 6.626], [8.736, 9.31, 11.631], [5.34, 4.211, 11.859], [9.918, 3.624, 13.448], [0.058, 0.521, 14.734], [4.574, 9.052, 13.057], [1.792, 2.91, 7.963], [9.182, 0.542, 6.314], [4.28, 4.961, 10.866], [7.969, 2.278, 9.75], [9.522, 5.233, 7.724], [6.576, 2.162, 10.659], [1.798, 2.096, 10.636], [10.381, 8.952, 9.06], [7.81, 1.194, 6.811], [5.103, 0.162, 6.847], [3.623, 8.076, 7.393], [0.436, 4.105, 9.745], [9.276, 1.846, 10.49], [5.194, 0.178, 8.455], [0.514, 9.245, 5.79], [6.644, 5.122, 7.398], [0.252, 3.848, 5.898], [9.777, 5.136, 6.137], [2.911, 1.239, 11.505], [3.116, 7.013, 14.128], [8.309, 4.967, 5.415], [3.85, 3.334, 16.943], [5.537, 8.527, 21.774], [5.538, 5.808, 21.59], [2.041, 7.062, 23.172], [2.039, 5.809, 21.59], [5.096, 1.348, 15.469], [9.178, 6.152, 19.418], [5.535, 1.807, 23.163], [7.522, 7.382, 19.697], [3.785, 0.514, 23.528], [1.492, 1.763, 17.67], [7.286, 9.644, 22.06], [0.288, 4.4, 22.078], [2.034, 3.282, 21.781], [3.788, 8.528, 18.081], [7.284, 2.954, 23.598], [9.034, 1.807, 23.166], [9.037, 3.285, 21.785], [8.708, 2.17, 18.307], [0.223, 3.339, 18.216], [7.25, 10.209, 19.634], [7.286, 8.208, 23.594], [2.03, 0.558, 21.577], [9.041, 5.813, 21.596], [9.034, 0.56, 21.577], [2.039, 8.529, 21.774], [0.301, 9.868, 19.976], [0.285, 2.953, 23.599], [5.535, 0.556, 21.576], [4.838, 10.483, 17.619], [3.787, 4.397, 22.07], [1.871, 0.585, 19.399], [0.51, 7.107, 19.104], [5.767, 6.315, 19.516], [3.789, 8.21, 23.593], [2.112, 5.882, 19.383], [7.347, 3.726, 17.987], [9.653, 4.714, 14.98], [7.364, 4.779, 19.928], [3.763, 4.542, 19.927], [5.538, 7.06, 23.173], [3.82, 7.134, 19.595], [3.776, 9.843, 19.907], [3.608, 1.842, 19.146], [7.284, 0.512, 23.533], [3.79, 5.765, 23.545], [7.247, 2.894, 16.137], [9.077, 4.793, 17.933], [1.77, 4.6, 17.867], [3.788, 9.645, 22.056], [5.962, 2.499, 18.905], [4.41, 8.903, 15.651], [7.288, 5.766, 23.55], [0.524, 6.084, 15.659], [9.038, 8.531, 21.782], [2.49, 1.389, 15.08], [9.25, 0.634, 19.51], [5.538, 3.281, 21.778], [0.295, 5.766, 23.553], [2.034, 1.807, 23.165], [8.943, 7.389, 17.564], [5.339, 0.695, 19.493], [7.641, 8.765, 17.979], [10.099, 3.153, 16.238], [0.289, 9.647, 22.058], [0.282, 0.512, 23.533], [9.04, 7.064, 23.178], [3.324, 1.457, 16.809], [7.287, 4.399, 22.075], [2.18, 9.774, 17.771], [3.785, 2.954, 23.594], [0.292, 8.21, 23.592], [2.277, 4.665, 13.806], [0.272, 4.681, 19.954], [0.305, 1.929, 19.782], [7.232, 9.9, 16.259], [5.617, 4.934, 18.051], [0.531, 7.875, 17.017], [8.966, 1.188, 16.108], [6.319, 5.552, 13.766], [5.986, 6.907, 12.707], [9.322, 10.096, 17.763], [5.226, 4.56, 14.731], [4.424, 3.525, 18.645], [10.268, 1.881, 12.277], [2.151, 9.335, 14.392], [2.646, 7.036, 17.304], [5.574, 10.248, 15.969], [5.89, 2.897, 14.969], [2.782, 5.172, 15.856], [5.745, 7.914, 18.006], [6.514, 2.457, 13.362]]}, "structure_after_r2SCAN": {"cell_angstrom": [10.5, 10.5, 29.0], "elements": "Si O O Si O O O O O O O O O O Si O O O O Si O Si O Si O O O Si O O Si O Si Si O O O O O Si O O Si Si Si Si Si O O O O O O Si Si O O O Si Si Si Si O O O O O O Si Si O O O O O Hf O O Hf Hf O O O Hf Hf O Hf O Hf O O Hf O O O O O O O O O O Hf Hf O Hf O Hf Hf Hf O O Hf O O O O O O O O Hf O O O O O O Hf O O Hf O Hf Hf O Hf O Hf Hf Hf O O O O O O O O Dy Dy Al O O O Al Dy O O Al Al Dy O O", "tags": "01100000110010110111111101010010011001101110101111100110110000110000011012222112121222122211122222122121112111112111221112112121122211112221212211111111111111111111", "positions_angstrom": [[5.218, 5.362, 8.166], [1.085, 6.529, 12.272], [8.226, 3.912, 9.465], [4.324, 3.213, 6.277], [1.137, 1.319, 6.093], [6.629, 0.207, 6.295], [0.399, 10.289, 8.247], [4.559, 6.758, 7.607], [3.065, 4.304, 9.992], [1.976, 0.697, 12.538], [2.836, 3.386, 5.635], [2.194, 7.564, 6.823], [0.805, 8.152, 10.163], [7.838, 1.337, 8.412], [1.832, 3.381, 9.501], [9.623, 6.108, 10.307], [4.456, 1.588, 6.406], [9.079, 9.359, 9.978], [8.268, 5.637, 14.39], [1.852, 0.434, 14.16], [5.332, 5.585, 9.724], [4.492, 9.701, 9.573], [3.573, 0.072, 10.538], [5.768, 2.732, 11.906], [0.028, 6.51, 5.674], [9.467, 0.065, 12.462], [10.154, 7.907, 7.828], [10.516, 7.143, 11.204], [5.563, 3.87, 5.401], [4.366, 4.037, 7.7], [3.832, 8.665, 14.141], [4.326, 9.26, 6.454], [7.028, 4.199, 6.103], [9.541, 4.837, 9.296], [9.466, 7.955, 12.116], [3.38, 8.829, 8.819], [7.637, 2.713, 6.311], [5.425, 8.677, 10.42], [4.334, 1.944, 12.067], [1.472, 2.885, 6.371], [3.544, 6.287, 11.578], [7.24, 9.364, 12.043], [5.913, 8.462, 11.967], [0.607, 7.782, 6.505], [2.544, 6.123, 12.849], [0.201, 0.11, 6.626], [8.821, 9.39, 11.636], [5.194, 4.252, 11.787], [10.159, 3.721, 13.181], [0.358, 0.624, 14.619], [4.68, 9.141, 12.86], [1.792, 2.91, 7.963], [9.182, 0.542, 6.314], [4.249, 5.079, 10.796], [7.964, 2.3, 9.726], [9.522, 5.233, 7.724], [6.549, 2.233, 10.575], [1.948, 2.143, 10.589], [10.381, 8.952, 9.06], [7.81, 1.194, 6.811], [5.103, 0.162, 6.847], [3.623, 8.076, 7.393], [0.409, 4.063, 9.759], [9.256, 1.826, 10.471], [5.194, 0.178, 8.455], [0.514, 9.245, 5.79], [6.644, 5.122, 7.398], [0.252, 3.848, 5.898], [9.777, 5.136, 6.137], [3.052, 1.246, 11.435], [3.334, 7.118, 13.993], [8.309, 4.967, 5.415], [4.483, 3.363, 16.534], [6.074, 8.744, 21.405], [6.075, 6.025, 21.221], [2.577, 7.28, 22.803], [2.576, 6.026, 21.221], [5.474, 1.369, 15.116], [9.709, 6.364, 19.034], [6.072, 2.024, 22.794], [8.033, 7.566, 19.327], [4.322, 0.731, 23.159], [2.005, 2.001, 17.336], [7.823, 9.862, 21.691], [0.824, 4.617, 21.708], [2.571, 3.499, 21.412], [4.316, 8.708, 17.771], [7.821, 3.172, 23.228], [9.571, 2.024, 22.797], [9.574, 3.503, 21.416], [9.182, 2.369, 17.998], [0.73, 3.531, 17.849], [7.776, 10.376, 19.311], [7.823, 8.426, 23.225], [2.567, 0.776, 21.208], [9.578, 6.031, 21.227], [9.571, 0.777, 21.208], [2.576, 8.746, 21.404], [0.841, 10.079, 19.594], [0.822, 3.171, 23.23], [6.072, 0.774, 21.207], [5.448, 10.602, 17.306], [4.324, 4.614, 21.701], [2.383, 0.836, 19.063], [1.032, 7.3, 18.704], [6.265, 6.484, 19.146], [4.326, 8.428, 23.224], [2.629, 6.08, 18.999], [7.846, 3.926, 17.674], [10.086, 4.873, 14.7], [7.878, 4.979, 19.568], [4.302, 4.725, 19.552], [6.075, 7.278, 22.804], [4.334, 7.321, 19.28], [4.31, 10.037, 19.565], [4.139, 2.014, 18.789], [7.821, 0.73, 23.164], [4.327, 5.983, 23.176], [7.565, 3.018, 15.891], [9.572, 5.002, 17.562], [2.352, 4.729, 17.52], [4.325, 9.863, 21.687], [6.484, 2.694, 18.622], [4.798, 8.994, 15.421], [7.825, 5.983, 23.181], [0.952, 6.246, 15.372], [9.575, 8.749, 21.413], [2.868, 1.473, 14.781], [9.759, 0.824, 19.153], [6.074, 3.498, 21.409], [0.832, 5.984, 23.184], [2.571, 2.024, 22.796], [9.456, 7.587, 17.206], [5.88, 0.88, 19.143], [8.136, 8.928, 17.628], [10.499, 3.305, 15.922], [0.826, 9.865, 21.689], [0.819, 0.73, 23.164], [9.577, 7.281, 22.809], [3.787, 1.471, 16.478], [7.824, 4.617, 21.706], [2.839, 10.124, 17.387], [4.322, 3.172, 23.225], [0.829, 8.427, 23.223], [2.56, 4.753, 13.643], [0.797, 4.894, 19.576], [0.802, 2.145, 19.433], [7.694, 9.992, 15.875], [6.096, 5.104, 17.684], [1.023, 8.021, 16.554], [9.252, 1.353, 15.834], [6.699, 5.761, 13.724], [6.198, 7.008, 12.626], [9.756, 10.295, 17.419], [5.538, 4.816, 14.623], [4.933, 3.662, 18.275], [10.452, 1.911, 12.123], [2.384, 9.393, 14.423], [3.134, 7.22, 17.008], [6.036, 10.313, 15.615], [6.099, 3.076, 14.874], [3.392, 5.278, 15.582], [6.238, 8.039, 17.643], [6.667, 2.749, 13.217]]}, "notes_on_the_results": {"known_limit": "Where our DFT code holds a lanthanide's 4f shell in the core, it uses pslibrary's PAW files with an added f projector. That projector was set by agreement with VASP, so a repeat in VASP isn't wholly independent. "}, "run_times": ["melt and quench of 2 cells with the learned potential PET-MAD, 64 runs (164 atoms): 2,225 to 6,183 s each on 4 vCPUs (AMD EPYC, Intel Xeon).", "r²SCAN relaxation in our DFT code, 128 runs (164 atoms): 113 to 864 s each on 16 vCPUs (AMD EPYC, Intel Xeon).", "HSE06 single point in our DFT code, 4 runs (164 atoms): 510 to 821 s each on 16 vCPUs (AMD EPYC, Intel Xeon)."]}